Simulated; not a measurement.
{"formula": "W5MoCr4", "space_group": "P4/mmm", "property": "electric field gradients and quadrupole couplings", "method": {"name": "r²SCAN", "program": "dft", "known_error": "In our tests on 74 crystals, none a known magnet or with a U, 83 quadrupole couplings lay typically 10% from the measured ones, but small ones can be far off, and in four salts with nearly degenerate d orbitals Fe's Mössbauer splittings were mostly 1.6 to 3 times too large."}, "notes": ["The gradients are for atoms at rest. Vzz is the tensor's principal value of largest size. A coupling is the size of eQVzz/h, for the isotope's tabulated quadrupole moment Q (Stone, IAEA, INDC(NDS)-0833, 2021). A site's number counts its element's sites in the structure's order.", "Spin–orbit coupling is left out, which can move the gradients at and beside W. In our tests it moved some heavy elements' by next to nothing, and Bi's in Bi₂Se₃ by over half.", "We haven't compared a gradient at W1, W2 and W3 with measurement, so the known error doesn't cover it.", "The gradients are those of the magnetic state, whose order, uneven filling of the orbitals or slight distortion can give a site a gradient or an asymmetry that the structure's symmetry forbids. Where it makes a site's atoms differ, the largest is given. An NQR line leaves out the hyperfine field of that order, which would split it.", "The remaining notes are on the crystal's structure and ground state.", "r²SCAN puts the magnetic metals Cr, Fe and Co too low in energy beside many of their compounds, so one that has been made can seem unstable, most of all where that element is among its competing phases."], "caution": "Some of these results are doubtful; see the notes after them.", "values": {"sites": {"W1": {"Vzz_1e21_V_per_m2": -1.73, "asymmetry": 0.0}, "W2": {"Vzz_1e21_V_per_m2": -2.08, "asymmetry": 0.0}, "W3": {"Vzz_1e21_V_per_m2": 3.21, "asymmetry": 0.0}, "Mo": {"Vzz_1e21_V_per_m2": 3.4, "asymmetry": 0.0, "isotope": "95Mo", "quadrupole_coupling_size_MHz": 1.81, "highest_NQR_line_MHz": 0.543}, "Cr1": {"Vzz_1e21_V_per_m2": -0.48, "asymmetry": 0.0, "Vzz_axis": "along c", "isotope": "53Cr", "quadrupole_coupling_size_MHz": 1.73, "highest_NQR_line_MHz": 0.866}, "Cr2": {"Vzz_1e21_V_per_m2": -0.65, "asymmetry": 0.0, "Vzz_axis": "along c", "isotope": "53Cr", "quadrupole_coupling_size_MHz": 2.35, "highest_NQR_line_MHz": 1.17}}}, "structure": {"cell": {"a": 3.043, "c": 15.219}, "sites": [["W", "1a", 0, 0, 0], ["W", "2g", 0, 0, 0.1964], ["W", "2g", 0, 0, 0.3933], ["Mo", "1d", 0.5, 0.5, 0.5], ["Cr", "2h", 0.5, 0.5, 0.0983], ["Cr", "2h", 0.5, 0.5, 0.2952]], "relaxed_in": "r²SCAN", "starting_structure": "a calculated one from the Alexandria database"}, "ground_state": {"method": "r²SCAN", "program": "dft", "energy_above_hull_meV_per_atom": 138, "magnetic_order": "ferromagnetic", "kind_of_order_is_decided_in_this_method": false}, "notes_on_the_results": {"notes": ["By Löwdin's projections, Cr1's d orbitals hold 5.25 electrons, and dxy + dx²−y² − (dxz + dyz)/2 − dz² is −0.01, with z along the axis of Vzz; Cr2's d orbitals hold 5.25 electrons, and dxy + dx²−y² − (dxz + dyz)/2 − dz² is −0.02, with z along the axis of Vzz. These counts move charge from anions to cations, so they compare only between sites with like neighbours, and to about 0.03 electron. A positive imbalance makes Vzz more positive, but uneven p orbitals, which aren't counted, often outweigh it.", "At W1, W2, W3 and Mo, a coarser mesh of k-points may change the gradient by up to a quarter, or by 0.04 × 10²¹ V/m² where it is small.", "The remaining notes are on the crystal's structure and ground state.", "The magnetic order is undecided, since the lowest states are too close to rank with confidence. DFT often gives a metal weak moments that the real one lacks, so this one's may not be real.", "Spin–orbit coupling takes the ground state's largest spin moment from 0.25 to 0.09 μB."]}, "run_times": {"this_property": ["r²SCAN single point with electric field gradients, 2 runs (10 atoms, spin-polarised): 74 s (1,350 k-points) and 95 s (2,888 k-points) on 16 vCPUs (AMD EPYC).", "r²SCAN single point (10 atoms, 676 k-points, spin-polarised): 38 s on 16 vCPUs (AMD EPYC).", "Together these used 55 vCPU-minutes."]}}